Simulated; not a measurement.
{"formula": "YMgAlSe4", "space_group": "Imma", "property": "point defect", "of": {"defect": "Y vacancy"}, "method": {"name": "HSE06 supercell at one k-point, with the atoms held where r²SCAN+rVV10 left them after a search in PBEsol, and corrected for its size", "program": "VASP 6.6.1, with our DFT code for the band gap and the permittivities, and pydefect 0.10.1 for the correction", "known_error": "This sort of defect wasn't checked systematically, but donors' levels deeper than 0.1 eV were 0.3 eV from measured ones on average, and anion vacancies' 0.5 eV; it binds localised holes less deeply than our study in r²SCAN, by up to 2 eV in the widest gaps."}, "notes": ["Charges from +3 to −3 were calculated, in a supercell of 56 atoms whose images lie 11.1 Å apart. There, at one mean-value k-point, away from Γ, VASP relaxed 46 defect structures with PBEsol, and then, with r²SCAN+rVV10, the best at each charge that the defect held. A relaxation stops, often at its first step in the second functional, once it is predicted to gain under 4 meV more in the first or 8 meV in the second, and that gain is counted. One that runs out of steps may have up to 50 meV left. The size correction (after Kumagai and Oba) uses a static permittivity of 11.8 to 13.5 by axis.", "VASP then ran HSE06 on six of the defect's structures and on the perfect cell, with the atoms held. Those are the states that were stable in r²SCAN or might become so, and the hybrid hasn't tested any other charge. The valence-band top is the perfect cell's highest level, moved by r²SCAN's step from its k-point to the true top, and the gap of 1.4 eV is HSE06's by our DFT code."], "caution": "Some of these results are doubtful; see the notes after them.", "values": {"stable_charges": null, "transition_levels": null}, "structure": {"cell": {"a": 7.867, "b": 7.874, "c": 11.121}, "sites": [["Y", "4c", 0.25, 0.25, 0.25], ["Mg", "4a", 0, 0, 0], ["Al", "4e", 0, 0.25, 0.619], ["Se", "8h", 0, 0.0065, 0.7524], ["Se", "8i", 0.2408, 0.25, 0.9963]], "relaxed_in": "r²SCAN+rVV10", "starting_structure": "a calculated one from the Alexandria database"}, "ground_state": {"method": "r²SCAN+rVV10", "program": "our DFT code", "energy_above_hull_meV_per_atom": 58, "magnetic_order": "none"}, "notes_on_the_results": {"notes": ["Its levels in HSE06 aren't settled, since not every run finished soundly.", "Counting from the valence-band top, the study from r²SCAN+rVV10's energies, in the same gap, has (+3/+1) at 0.11 eV; (+1/−1) unsettled at 0.64 eV; (−1/−2) unsettled at 1.05 eV. That study's energy at a charge of −2 isn't plain r²SCAN's, whose self-interaction tends to spread a carrier. The trapped hole's energy is taken from its orbital, as calculated in the same structure without that carrier. Not all of that study's levels are settled.", "These further numbers aren't settled. By HSE06's own states, at +3, +1, −1, −2 and −3, (+3/+1) lies 0.13 eV above the valence-band top, (+1/−1) lies 0.66 eV above the valence-band top and the metastable (−2/−3) lies 0.21 eV below the conduction-band bottom.", "The remaining notes are on the crystal's structure and ground state.", "At its size, the gap in r²SCAN+rVV10 is typically 20 to 40% too narrow, by our tests, and can be under half the real one."]}, "run_times": {"this_property": ["Our DFT code, r²SCAN single point, 2 runs (14 atoms): 8 s (3×3×3 k-mesh) and 18 s (5×5×5 k-mesh) on 4 vCPUs (AMD EPYC).", "Our DFT code, r²SCAN single point with band energies (14 atoms, 3×3×3 k-mesh, bands at 47 k-points): 10 s on 16 vCPUs (AMD EPYC).", "Our DFT code, r²SCAN single point with band energies, 2 runs (14 atoms): 11 s (3×3×3 k-mesh, bands at 5 k-points) and 13 s (4×4×4 k-mesh, bands at 4 k-points) on 4 vCPUs.", "Our DFT code, HSE06 single point (14 atoms, 48 k-points): 2.2 min on 16 vCPUs (Intel Xeon).", "Our DFT code, r²SCAN DFPT Γ-point phonons, permittivity and Born charges with their ground state (14 atoms, 72 k-points, further k-points of its own for the field's response): 60 s on 16 vCPUs (AMD EPYC).", "pydefect, finite-size charge corrections, 65 runs: 2 to 4 s each on 4 vCPUs, summing to 2.3 min.", "Its runs, timed or not, include those on the perfect crystal, and the semilocal search for the defect's structures."]}}